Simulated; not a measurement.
{"formula": "Tl3TaS4", "space_group": "I-43m", "property": "relaxed structure and ground state", "method": {"name": "optB88-vdW", "program": "VASP 6.6.1", "in_general": "The crystal is relaxed with density functional theory in VASP, a plane-wave PAW code, using optB88-vdW, a nonlocal van der Waals functional, with spin. DFT starts from a learned potential's guess (PET-MAD or PET-OMat) where that lies near the starting structure, and from the starting structure too where the guess goes far. A few collinear magnetic orders are tried wherever a moment survives, and the relaxation keeps the starting symmetry unless such an order lowers it. All this is at 0 K, for perfectly ordered crystals, without zero-point energy, spin–orbit coupling or a Hubbard U. VASP gives the energies, forces and stresses, and our own optimiser moves the atoms and the cell, with the stress corrected for the finite cutoff.", "caveats": ["Spin–orbit coupling, which is left out, may narrow this gap. In our tests on 202 insulators with thallium, pooled over methods from PBE and r²SCAN to hybrids and G₀W₀, it took 0.15 eV off the gap in the median, and up to 1.0."]}, "values": {"volume_Å3_per_atom": 28.91, "density_g_per_cm3": 6.62, "formation_energy_eV_per_atom": -0.766, "band_gap_eV": 2.49, "least_direct_gap_eV": 2.6, "magnetic_order": "none"}, "structure": {"cell": {"a": 7.734}, "sites": [["Tl", "6b", 0, 0.5, 0.5], ["Ta", "2a", 0, 0, 0], ["S", "8c", 0.1712, 0.1712, 0.1712]], "relaxed_in": "optB88-vdW", "starting_structure": "a measured one from the Crystallography Open Database", "before_relaxation": {"space_group": "I-43m", "cell": {"a": 7.67}, "sites": [["Tl", "6b", 0, 0.5, 0.5], ["Ta", "2a", 0, 0, 0], ["S", "8c", 0.18, 0.18, 0.18]]}}, "measured": ["Measured at an unlisted temperature: a = 7.670 Å (Crevecoeur, Acta Crystallographica 17, 757, 1964; COD 2310548). The relaxed volume is 2.5% larger. In the measured cell, the relaxed fractional coordinates put every atom within 0.12 Å of its measured place. One Ta atom's 4 nearest S in the measured crystal lie at a mean of 2.39 Å, and in the relaxed one the same atoms lie at a mean of 2.29 Å. Either the calculation or the measurement may be at fault, since published coordinates are often much less sure than the cell."], "notes_on_the_results": {"notes": ["Relaxed Tl₃TaS₄: space group I-43m, 8 atoms in the primitive cell, 28.91 Å³ per atom, 6.62 g/cm³", "Neighbours: Tl has 4 S at 3.16 Å [TlS₄, with angles of 73 and 130°]. Ta has 4 S at 2.29 Å [TaS₄ tetrahedron]. S has 1 Ta at 2.29 Å and 3 Tl at 3.16 Å. The shortest Tl–Tl distance is 3.87 Å and Tl–Ta 3.87 Å.", "Formation energy: −0.766 eV per atom, from hcp Tl (space group P6_3/mmc), bcc Ta (space group Im-3m) and orthorhombic S₈ (space group Fddd).", "Magnetism: no moments survive from a start with parallel spins.", "Band gap (optB88-vdW): 2.49 eV, indirect, from N to H. The least direct gap is 2.60 eV, at N. Spin–orbit coupling, which is left out, may narrow this gap. In our tests on 202 insulators with thallium, pooled over methods from PBE and r²SCAN to hybrids and G₀W₀, it took 0.15 eV off the gap in the median, and up to 1.0."]}, "run_times": {"this_calculation": ["VASP, optB88-vdW single point (8 atoms, 3×3×3 k-mesh, spin-polarised, light settings): 2.6 min on 16 vCPUs (AMD EPYC).", "The learned potential PET-OMat, finite-difference Hessian to precondition DFT's relaxation, 2 runs (8 atoms): 9 to 13 s each on 4 vCPUs (AMD EPYC).", "VASP, optB88-vdW relaxation, 2 runs (8 atoms): 1.9 min (3×3×3 k-mesh, 4 steps) and 3.5 min (5×5×5 k-mesh, 3 steps) on 16 vCPUs (AMD EPYC).", "VASP, optB88-vdW single point with band energies (8 atoms, 4×4×4 k-mesh, bands at 28 k-points): 1.7 min on 16 vCPUs (AMD EPYC).", "Together these used 2.6 vCPU-hours."]}}